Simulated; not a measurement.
{"material": "amorphous SiO₂/largely crystalline HfO₂ with an oxide layer of 75% W and 25% Mo", "family": "dipole layers between amorphous silica and largely crystalline hafnia", "design": {"dopant": "W", "codopant": "Mo", "share": 25}, "added_cations_1e14_per_cm2": {"Mo": 1.81, "W": 5.44}, "method": "Learned potentials made this structure. NEP89 quenched the two films, and PET-MAD relaxed them, and then, with every mass set to 25 u, melted the middle of the stack at 5000 K, held it at 3200 K for 4.5 ps, cooled it to 1400 K in 9 ps and then to 100 K, and relaxed it. r²SCAN at 500 eV (PAW, Γ point, dipole correction) then relaxed it for up to 12 steps, towards 0.12 eV/Å. Atoms tagged 0 stayed where the potentials put them, and those tagged 2 moved as one body. The undoped stacks' and crystalline oxides' values were calculated beforehand in the DFT code, with the same PAW files. A threshold shift is the vacuum step of a blank, which is the same stack with a layer of HfO₂, less this stack's.", "check_against_measurements": "This method missed its check: for six elements, differences between mean shifts were 0.32 V off, where 0.25 was allowed and predicting no change gives 0.44. That supports a large change's direction, and not its size. The other quantities are unchecked. No measured shift was compared for Mo. No measured shift was compared for W.", "limits": "There is no silicon channel, gate metal or fixed charge, and the layer was put at the interface by hand. The potentials have no explicit long-range electrostatics. PET-MAD's energies favour large dipoles more than r²SCAN's do, so it probably exaggerates differences between layers. The slab's free faces can set its gap. The melt's height is fixed by an assumed volume for each oxide, which the added thickness mostly repeats.", "note": "This is one small glass. Its step scatters from glass to glass by 0.6 to 1.2 V, depending on the layer, so only the mean of many is a prediction. A state's shares are as the DFT code divides it among the atoms, and another division would give other shares.", "zero_of_the_shifts": "The blank only adds HfO₂ to HfO₂, which should shift nothing, yet its vacuum step lies 0.26 ± 0.05 V from that of the stack with no layer, for an unknown cause. So the zero of these shifts is unsure by about that much, and those from the blank were mostly more negative than the measured ones. This layer's mean shift is negative from the blank and positive from the stack with no layer, so the calculation doesn't show which way it moves a threshold.", "threshold_shift_of_all_cells_V": {"mean": -0.197, "standard_error": 0.074, "cells": 125, "mean_from_the_stack_with_no_layer": 0.069}, "r2SCAN": {"vacuum_step_hafnia_less_silica_eV": -1.352, "slab_gap_eV": 2.129, "highest_filled_state_shares": {"Si": 0.0, "O": 0.94, "Hf": 0.06, "W": 0.0, "Mo": 0.0}, "lowest_empty_state_shares": {"Si": 0.01, "O": 0.38, "Hf": 0.0, "W": 0.08, "Mo": 0.52}, "threshold_shift_V": -0.021, "largest_force_left_eV_per_angstrom": 0.116, "dopants": {"Mo": {"effective_coordination_number": 4.09, "oxygen_bond_angstrom": 1.795, "share_of_its_oxygens_on_Si": 0.33, "share_of_its_oxygens_on_Hf": 0.11}, "W": {"effective_coordination_number": 4.37, "oxygen_bond_angstrom": 1.826, "share_of_its_oxygens_on_Si": 0.04, "share_of_its_oxygens_on_Hf": 0.52}}, "Si_O_Si_bridges": 46, "oxygens_on_one_Si": 4, "O_O_bonds": 0}, "structure_from_the_learned_potentials": {"cell_angstrom": [10.5, 10.5, 31.0], "elements": "Si Si Si O Si O Si O O O O Si Si Si Si O O Si O Si Si O O Si O Si O O Si O O Si O Si O Si Si O Si Si Si O O O O O O O O Si O O O O Si O O O O O O O O O O O O O O O O O O Hf Hf O O O O O O O O O Hf O O O O O O O O Hf O O O Hf O Hf O O Hf O Hf Hf Hf O O O Hf O O Hf Hf O O Hf O O Hf Hf O O O Hf Hf O O Hf Hf O Hf O O O O Hf Hf O O Hf O O O O O O O O O O O O O W Mo O O O O O O Mo O W W O W O O O O O W W", "tags": "10111100011101110101110110100110100001000111000001010100100100000101011121111211211122212221211122121122112222222211222211212111121121211212122111111111111111111111111111111111", "positions_angstrom": [[2.823, 6.399, 11.35], [4.583, 10.281, 6.288], [5.484, 5.731, 11.255], [9.831, 9.503, 12.528], [0.125, 5.837, 12.995], [8.333, 3.672, 10.253], [7.96, 3.932, 8.674], [3.571, 0.845, 5.53], [2.392, 4.998, 7.792], [1.426, 0.74, 11.91], [5.75, 6.638, 9.908], [6.214, 7.579, 13.354], [2.43, 1.911, 6.047], [0.809, 9.7, 11.883], [5.208, 2.707, 10.656], [2.892, 0.67, 9.899], [4.439, 0.126, 7.891], [2.99, 0.993, 11.467], [9.932, 1.533, 7.546], [8.146, 2.182, 10.939], [8.837, 8.249, 12.176], [4.071, 5.707, 12.085], [4.771, 2.489, 9.069], [3.482, 8.882, 12.475], [6.544, 1.849, 11.063], [3.667, 1.329, 8.693], [3.034, 5.901, 9.85], [2.744, 3.464, 5.619], [8.448, 7.494, 6.845], [4.711, 8.225, 13.318], [1.891, 8.961, 12.922], [3.612, 7.319, 6.575], [1.412, 6.07, 12.04], [7.721, 10.218, 6.106], [0.664, 5.128, 5.926], [2.115, 6.365, 8.624], [6.062, 6.389, 8.314], [1.042, 9.043, 17.908], [2.249, 4.91, 6.167], [8.604, 1.15, 8.4], [9.87, 1.815, 5.943], [3.872, 2.365, 11.568], [10.076, 4.316, 12.916], [7.402, 8.588, 12.873], [9.361, 3.34, 5.605], [0.924, 1.578, 5.478], [7.606, 2.42, 8.215], [9.434, 7.773, 8.123], [8.337, 8.736, 5.804], [10.161, 7.919, 9.579], [4.711, 6.505, 7.453], [5.212, 2.016, 16.831], [7.852, 10.403, 7.719], [8.849, 7.964, 10.562], [9.651, 4.77, 6.349], [9.295, 4.494, 7.921], [0.702, 6.674, 9.388], [6.132, 10.405, 5.761], [3.072, 6.178, 5.519], [8.981, 2.1, 12.324], [4.128, 8.732, 5.989], [7.008, 7.414, 7.539], [8.808, 6.131, 6.014], [6.715, 4.896, 8.303], [2.352, 7.602, 7.585], [0.545, 6.3, 14.504], [8.712, 0.802, 5.363], [0.625, 9.073, 10.341], [2.51, 1.845, 7.674], [8.836, 1.023, 9.992], [6.469, 6.297, 12.403], [3.335, 8.149, 19.087], [8.661, 1.715, 25.564], [0.574, 6.893, 21.384], [5.777, 0.019, 21.061], [4.626, 3.291, 20.271], [3.746, 5.734, 19.612], [8.631, 3.466, 23.609], [4.372, 8.753, 16.122], [6.019, 4.484, 18.014], [0.977, 8.701, 25.637], [9.795, 5.438, 21.999], [1.797, 3.767, 19.735], [3.933, 10.472, 20.001], [4.786, 5.204, 24.093], [8.665, 8.708, 25.573], [8.628, 10.455, 23.617], [0.926, 6.561, 19.441], [5.906, 3.457, 23.797], [3.416, 1.708, 25.575], [8.634, 6.966, 23.608], [4.584, 1.309, 22.047], [0.661, 6.96, 23.808], [3.081, 3.77, 21.405], [9.495, 3.133, 19.89], [9.05, 7.301, 19.942], [3.417, 8.699, 25.564], [7.375, 6.957, 25.19], [2.039, 1.955, 21.495], [10.041, 5.212, 24.095], [4.61, 5.219, 22.004], [7.361, 4.852, 21.09], [7.37, 3.461, 25.19], [3.382, 6.937, 23.615], [7.792, 7.006, 21.421], [2.806, 0.036, 21.643], [10.041, 8.707, 24.106], [3.376, 10.46, 23.619], [3.377, 3.448, 23.61], [3.415, 5.195, 25.57], [10.042, 1.709, 24.102], [0.975, 1.71, 25.632], [0.972, 5.209, 25.627], [7.373, 10.459, 25.198], [3.755, 7.091, 21.302], [9.953, 8.66, 22.01], [0.654, 3.459, 23.811], [2.126, 10.455, 25.207], [6.226, 8.705, 25.621], [0.655, 10.456, 23.824], [8.436, 3.169, 21.487], [0.659, 2.086, 19.854], [6.22, 5.208, 25.619], [3.262, 7.956, 11.176], [8.662, 5.216, 25.56], [2.179, 5.308, 18.394], [5.63, 4.939, 20.017], [5.932, 6.937, 20.649], [8.402, 1.528, 17.256], [2.125, 6.951, 25.2], [10.089, 7.6, 18.183], [9.935, 1.634, 21.964], [4.785, 1.709, 24.099], [4.629, 8.932, 21.972], [6.223, 1.714, 25.622], [6.252, 7.459, 17.755], [7.32, 9.114, 21.469], [4.793, 8.703, 24.097], [8.922, 10.364, 21.51], [5.901, 10.458, 23.813], [7.369, 1.409, 21.437], [2.125, 3.455, 25.198], [5.907, 6.953, 23.799], [2.139, 5.669, 21.688], [1.41, 4.063, 15.186], [6.545, 0.159, 19.162], [8.828, 9.072, 17.516], [4.09, 5.93, 16.833], [9.229, 6.353, 16.897], [9.235, 4.372, 15.268], [9.412, 6.854, 12.726], [1.422, 0.018, 20.014], [2.678, 1.585, 15.518], [2.125, 8.383, 21.529], [4.938, 0.41, 14.52], [4.865, 3.823, 16.784], [5.254, 7.251, 16.425], [1.271, 6.567, 16.997], [7.657, 2.6, 14.451], [6.569, 10.201, 16.598], [0.542, 4.182, 17.428], [3.406, 0.07, 17.426], [1.076, 1.715, 17.85], [9.238, 2.914, 14.017], [5.315, 4.234, 15.198], [1.414, 2.526, 16.205], [8.052, 0.101, 18.12], [6.352, 7.107, 14.93], [2.534, 9.662, 18.715], [9.266, 0.294, 19.547], [10.39, 1.948, 15.12], [3.047, 3.651, 17.198], [3.941, 10.371, 12.123], [5.705, 4.205, 10.859], [0.067, 5.398, 16.06], [4.939, 0.248, 16.201]]}, "structure_after_r2SCAN": {"cell_angstrom": [10.5, 10.5, 31.0], "elements": "Si Si Si O Si O Si O O O O Si Si Si Si O O Si O Si Si O O Si O Si O O Si O O Si O Si O Si Si O Si Si Si O O O O O O O O Si O O O O Si O O O O O O O O O O O O O O O O O O Hf Hf O O O O O O O O O Hf O O O O O O O O Hf O O O Hf O Hf O O Hf O Hf Hf Hf O O O Hf O O Hf Hf O O Hf O O Hf Hf O O O Hf Hf O O Hf Hf O Hf O O O O Hf Hf O O Hf O O O O O O O O O O O O O W Mo O O O O O O Mo O W W O W O O O O O W W", "tags": "10111100011101110101110110100110100001000111000001010100100100000101011121111211211122212221211122121122112222222211222211212111121121211212122111111111111111111111111111111111", "positions_angstrom": [[2.872, 6.502, 11.356], [4.583, 10.281, 6.288], [5.502, 5.762, 11.256], [9.846, 9.585, 12.478], [0.226, 6.029, 13.097], [8.345, 3.706, 10.252], [7.96, 3.932, 8.674], [3.571, 0.845, 5.53], [2.392, 4.998, 7.792], [1.443, 0.782, 11.87], [5.767, 6.659, 9.906], [6.25, 7.645, 13.347], [2.43, 1.911, 6.047], [0.831, 9.741, 11.844], [5.23, 2.732, 10.651], [2.988, 0.63, 9.937], [4.439, 0.126, 7.891], [3.025, 1.033, 11.492], [9.932, 1.533, 7.546], [8.186, 2.237, 10.985], [8.864, 8.312, 12.177], [4.086, 5.753, 12.083], [4.771, 2.489, 9.069], [3.514, 8.948, 12.529], [6.574, 1.897, 11.088], [3.667, 1.329, 8.693], [3.049, 5.984, 9.858], [2.744, 3.464, 5.619], [8.448, 7.494, 6.845], [4.739, 8.283, 13.39], [1.901, 9.008, 12.9], [3.612, 7.319, 6.575], [1.453, 6.25, 12.062], [7.721, 10.218, 6.106], [0.664, 5.128, 5.926], [2.115, 6.365, 8.624], [6.062, 6.389, 8.314], [1.505, 9.349, 18.132], [2.249, 4.91, 6.167], [8.604, 1.15, 8.4], [9.87, 1.815, 5.943], [3.888, 2.412, 11.563], [10.225, 4.483, 13.008], [7.408, 8.661, 12.817], [9.361, 3.34, 5.605], [0.924, 1.578, 5.478], [7.606, 2.42, 8.215], [9.434, 7.773, 8.123], [8.337, 8.736, 5.804], [10.175, 7.909, 9.573], [4.711, 6.505, 7.453], [5.608, 2.265, 17.048], [7.852, 10.403, 7.719], [8.891, 7.934, 10.585], [9.651, 4.77, 6.349], [9.295, 4.494, 7.921], [0.695, 6.654, 9.376], [6.132, 10.405, 5.761], [3.072, 6.178, 5.519], [9.018, 2.248, 12.392], [4.128, 8.732, 5.989], [7.008, 7.414, 7.539], [8.808, 6.131, 6.014], [6.715, 4.896, 8.303], [2.352, 7.602, 7.585], [0.688, 6.51, 14.577], [8.712, 0.802, 5.363], [0.649, 9.074, 10.314], [2.51, 1.845, 7.674], [8.848, 1.072, 10.008], [6.474, 6.346, 12.41], [3.846, 8.568, 19.261], [9.083, 2.183, 25.698], [1.004, 7.349, 21.499], [6.213, 0.449, 21.177], [5.041, 3.731, 20.429], [4.118, 6.128, 19.736], [9.052, 3.934, 23.743], [4.868, 9.047, 16.259], [6.368, 4.806, 18.142], [1.398, 9.169, 25.771], [10.196, 5.931, 22.129], [2.198, 4.181, 19.87], [4.362, 10.923, 20.116], [5.207, 5.671, 24.228], [9.086, 9.175, 25.707], [9.05, 10.922, 23.751], [1.34, 6.927, 19.557], [6.327, 3.924, 23.931], [3.837, 2.176, 25.71], [9.056, 7.433, 23.742], [5.019, 1.74, 22.173], [1.082, 7.427, 23.942], [3.486, 4.235, 21.538], [9.904, 3.558, 20.025], [9.474, 7.746, 20.064], [3.838, 9.166, 25.698], [7.796, 7.424, 25.324], [2.461, 2.412, 21.646], [10.463, 5.679, 24.229], [5.037, 5.68, 22.127], [7.781, 5.278, 21.191], [7.791, 3.929, 25.324], [3.804, 7.405, 23.75], [8.223, 7.436, 21.55], [3.247, 0.517, 21.783], [10.463, 9.174, 24.241], [3.797, 10.928, 23.753], [3.798, 3.915, 23.744], [3.836, 5.662, 25.704], [10.463, 2.177, 24.236], [1.396, 2.177, 25.766], [1.393, 5.677, 25.762], [7.794, 10.926, 25.332], [4.187, 7.546, 21.414], [10.385, 9.118, 22.141], [1.075, 3.927, 23.945], [2.548, 10.922, 25.341], [6.647, 9.172, 25.755], [1.076, 10.924, 23.958], [8.841, 3.601, 21.613], [1.068, 2.508, 19.99], [6.642, 5.675, 25.753], [3.37, 8.046, 11.2], [9.083, 5.683, 25.694], [2.566, 5.672, 18.485], [6.033, 5.379, 20.135], [6.358, 7.377, 20.757], [8.826, 1.908, 17.382], [2.546, 7.418, 25.334], [10.5, 7.929, 18.287], [10.351, 2.08, 22.093], [5.206, 2.176, 24.234], [5.049, 9.391, 22.102], [6.644, 2.182, 25.757], [6.739, 7.608, 17.738], [7.75, 9.548, 21.622], [5.214, 9.17, 24.231], [9.348, 10.799, 21.649], [6.322, 10.926, 23.947], [7.793, 1.84, 21.539], [2.547, 3.923, 25.332], [6.328, 7.421, 23.933], [2.558, 6.13, 21.827], [1.758, 4.382, 15.351], [6.99, 0.493, 19.264], [9.321, 9.458, 17.625], [4.392, 6.226, 17.003], [9.524, 6.642, 17.08], [9.571, 4.539, 15.404], [9.451, 6.972, 12.839], [1.872, 0.468, 20.15], [2.969, 1.93, 15.612], [2.555, 8.833, 21.622], [5.342, 0.73, 14.683], [5.192, 4.054, 16.984], [5.608, 7.461, 16.508], [1.574, 6.858, 17.058], [7.903, 2.834, 14.644], [7.08, 10.531, 16.68], [0.846, 4.487, 17.565], [3.808, 0.368, 17.497], [1.422, 2.051, 17.98], [9.451, 3.083, 14.08], [5.56, 4.452, 15.373], [1.684, 2.823, 16.296], [8.515, 0.47, 18.245], [6.519, 7.202, 14.911], [2.983, 10.052, 18.883], [9.704, 0.701, 19.678], [10.708, 2.202, 15.138], [3.393, 3.932, 17.39], [3.951, 10.466, 12.274], [5.708, 4.238, 10.855], [0.297, 5.654, 16.205], [5.414, 0.512, 16.354]]}, "run_times": ["melt and quench of 2 cells with the learned potential PET-MAD, 64 runs (176 atoms): 2,081 to 5,469 s each on 4 vCPUs (AMD EPYC, Intel Xeon).", "r²SCAN relaxation, 127 runs (176 atoms): 154 to 815 s each on 16 vCPUs (AMD EPYC, Intel Xeon).", "HSE06 single point, 4 runs (176 atoms): 682 to 804 s each on 16 vCPUs (AMD EPYC, Intel Xeon)."]}